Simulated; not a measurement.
{"formula": "VMn3Co4", "space_group": "I4/mmm", "property": "optical response and colour of a metal", "method": {"name": "r²SCAN", "program": "dft", "known_error": "In our tests on 21 metals, its reflectance near 633 nm missed the measured one by 4 percentage points in the median, but by 19 to 28 in copper, TiN and AuAl₂, and in an earlier test by 38 in VN."}, "notes": ["The spectrum is that of independent particles, without local fields or spin–orbit coupling. The free electrons' damping isn't calculated, but taken as 0.1 eV. The transitions between bands are smeared by 0.1 eV, and their lifetimes, which would smooth peaks and dips, are left out.", "A reflectance is a flat surface's at normal incidence, and the colour is that of its mirror reflection in daylight. They and ε are means over polarisations. The film is free-standing and has that mean ε, and the sunlight is AM1.5G. The sphere is far smaller than the wavelength, and a value for a range is a mean over photon energy. The dip is the lowest clear local minimum from 390 to 750 nm, and its place is only rough.", "These are the figures of the magnetic order that is given, and can change much with that order. The plasma energy and colour can be far off if the moments are false.", "The lowest plasmon is taken as the first energy at which ε₁ rises through zero with an ε₂ under 2, or under 5 if that zero is sharp. The strongest peak of energy loss can lie far higher. Over 8 eV ε₁ often grazes zero, so the plasmon can be many eV wide, and another zero could have counted. Its energy hasn't been tested against measurement.", "The remaining notes are on the crystal's structure and ground state.", "r²SCAN can give a metal moments that are too large, or that the real one lacks, and can choose the wrong order.", "r²SCAN's large moments on Mn made several metals' volumes over 5% too large in our tests."], "caution": "The crystal's structure or ground state is in some doubt; see the notes after the results.", "structure": {"cell": {"a": 4.054, "c": 11.516}, "sites": [["V", "2a", 0, 0, 0], ["Mn", "2b", 0, 0, 0.5], ["Mn", "4e", 0, 0, 0.2514], ["Co", "8g", 0, 0.5, 0.1221]], "relaxed_in": "r²SCAN", "starting_structure": "a calculated one from the Alexandria database"}, "values": {"unscreened_plasma_energy_of_free_electrons_eV": 2.46, "least_unscreened_plasma_energy_over_polarisations_eV": 1.98, "polarisation_of_plasmon_and_onset": "across c", "lowest_plasmon_eV": 15.7, "interband_onset_eV": null, "reflectance_percent": {"450 nm": 54, "550 nm": 59, "633 nm": 60, "650 nm": 60}, "permittivity_at_633_nm": {"ε1": 2.7, "ε2": 33}, "dip_in_reflectance": {"wavelength_nm": 440, "reflectance_percent": 54}, "interband_ε2": {"0.5 eV": 47, "0.75 eV": 47, "1 eV": 55, "1.25 eV": 41, "1.5 eV": 35, "2 eV": 32, "3 eV": 23, "5 eV": 8.1}, "colour_CIELAB": {"L*": 82, "a*": -1, "b*": 3, "C*": 3}, "sunlight_absorbed_by_an_opaque_piece_percent": 40, "daylight_through_a_10_nm_film_percent": 15, "width_of_hyperbolic_range_eV": 0.0, "absorption_of_a_small_sphere_in_water_um2_per_um3": {"400 to 700 nm": 10, "700 to 1350 nm": 3.3}, "mean_interband_ε2_from_800_to_2500_nm": 45}, "ground_state": {"method": "r²SCAN", "program": "dft", "energy_above_hull_meV_per_atom": 0, "magnetic_order": "ferrimagnetic"}, "notes_on_the_results": {"notes": ["The free electrons' plasma energy is 2.46 eV (2.7 across c and 2.0 along c). The plasmon is given for light polarised across c, where the crystal conducts best. That polarisation's ε₁ first rises through zero at 0.35 eV, but with an ε₂ of 71 that is too damped to count as a plasmon. The lowest zero that is sharp, or has little loss, is the plasmon at 15.70 eV.", "Up to 8 eV, the mean ε₂ of the transitions between bands has a local peak of 55 at 1.0 eV. For light polarised across c, the ε₂ of the transitions between bands is already over 1 at 0.3 eV, the lowest energy that is looked at, so no onset is given. A clear window, in which it stays under 1 just above the plasmon, is looked for only where the plasmon lies under 5 eV.", "At 633 nm, depending on the polarisation, it reflects 61% across c and 59% along c, a contrast of 3 points by the unrounded values.", "The absorption of a small sphere of it in water has no strong, clear peak between 0.5 and 5 eV, but rises to 61 μm² per μm³ by 5 eV. The sphere's plasmon needs ε₁ near −3.5 and a small ε₂.", "From 2.05 eV to 2.39 eV, ε₁ is negative for one polarisation and positive for another, and that is the widest of several such stretches. But to count as hyperbolic it has to be larger in size than ε₂ in both, and no such range is 0.05 eV wide. Within that stretch it comes nearest at 2.22 eV, where ε is −1.7 + 28i across c and 1.9 + 31i along c.", "The remaining notes are on the crystal's structure and ground state.", "The crystal's relaxation moved far from the starting structure."]}, "run_times": {"this_property": ["r²SCAN single point with independent-particle optics (8 atoms, 864 k-points, 144 bands, k·p interpolation between the k-points, spin-polarised): 3.5 min on 4 vCPUs (AMD EPYC)."]}}